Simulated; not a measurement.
{"formula": "MoO2", "space_group": "P2_1/c", "property": "relaxed structure and ground state", "method": {"name": "PBEsol", "program": "VASP 6.6.1", "in_general": "The crystal is relaxed with density functional theory in VASP, a plane-wave PAW code, using PBEsol, a GGA functional, with spin. DFT starts from a learned potential's guess (PET-MAD or PET-OMat) where that lies near the starting structure, and from the starting structure too where the guess goes far. A few collinear magnetic orders are tried wherever a moment survives, and the relaxation keeps the starting symmetry unless such an order lowers it. All this is at 0 K, for perfectly ordered crystals, without zero-point energy, spin–orbit coupling, a Hubbard U or long-range dispersion forces. VASP gives the energies, forces and stresses, and our own optimiser moves the atoms and the cell, with the stress corrected for the finite cutoff."}, "structure": {"cell": {"a": 5.531, "b": 4.857, "c": 5.616, "beta": 120.32}, "sites": [["Mo", "4e", 0.2313, 0.0067, 0.2159], ["O", "4e", 0.1114, 0.7186, 0.3785], ["O", "4e", 0.3911, 0.1982, 0.5926]], "relaxed_in": "PBEsol", "starting_structure": "a calculated one from the Materials Project", "before_relaxation": {"space_group": "P2_1/c", "cell": {"a": 5.541, "b": 4.869, "c": 5.641, "beta": 120.18}, "sites": [["Mo", "4e", 0.2299, 0.0078, 0.2132], ["O", "4e", 0.1118, 0.719, 0.3777], ["O", "4e", 0.3906, 0.1979, 0.5917]]}}, "values": {"volume_Å3_per_atom": 10.85, "density_g_per_cm3": 6.53, "formation_energy_eV_per_atom": -2.033, "band_gap_eV": 0.0, "magnetic_order": "none"}, "notes_on_the_results": {"notes": ["Relaxed MoO₂: space group P2_1/c, 12 atoms in the primitive cell, 10.85 Å³ per atom, 6.53 g/cm³", "Neighbours: Mo has 6 O at 1.96 to 2.06 Å and 1 Mo at 2.48 Å [MoO₆ octahedron, angles 83 to 103°]. O1 has 3 Mo (1 at 1.96, 1 at 1.98 and 1 at 1.99 Å). O2 has 3 Mo (1 at 1.98 and 2 at 2.06 Å).", "Formation energy: −2.033 eV per atom, from bcc Mo (space group Im-3m) and O₂ molecules.", "Magnetism: no moments. No lower state came from starting with parallel or opposed spins.", "Band gap (PBEsol): none, so it is a metal. Its electrons could fill whole bands, but these overlap the next by at least 1.08 eV. The density of states at the Fermi level, averaged over about 0.1 eV, is 0.18 per eV per atom."]}, "run_times": {"this_calculation": ["VASP, PBEsol single point, 8 runs (12 atoms): from 22 s (96 k-points, light settings) to 94 s (336 k-points) on 16 vCPUs, summing to 8.0 min.", "VASP, PBEsol single point, 2 runs (24 atoms, 48 k-points, spin-polarised, light settings): 89 s to 2.1 min each on 32 vCPUs.", "The learned potential PET-OMat, finite-difference Hessian to precondition DFT's relaxation, 2 runs (12 atoms): 8 to 11 s each on 4 vCPUs (AMD EPYC).", "VASP, PBEsol relaxation, 2 runs (12 atoms): 3.5 min (336 k-points, 3 steps) and 5.3 min (144 k-points, 5 steps) on 16 vCPUs.", "VASP, PBEsol single point with band energies (12 atoms, 320 k-points, bands at 281 k-points): 5.1 min on 16 vCPUs (AMD EPYC).", "Together these used 7.8 vCPU-hours."]}}